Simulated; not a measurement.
{"formula": "AlAs", "space_group": "F-43m", "property": "the elastic constants, and the bulk, shear and Young's moduli, in HSE06+D3", "method": {"name": "small strains in HSE06, starting from the crystal as relaxed in HSE06+D3", "program": "dft", "run_in": "HSE06+D3", "as_run": ["The DFT code strained the relaxed crystal in HSE06+D3. Its stresses are corrected for a coarse k-mesh by runs of r²SCAN+rVV10."], "in_general": "The crystal is relaxed in HSE06, with D3 dispersion if its ground state is in HSE06+D3 or has layers, chains or molecules, and strained slightly along each independent direction, in its magnetic order. Each cell's atoms are relaxed on a coarse k-mesh, and r²SCAN's change of stress on a fine one corrects for that, except in magnetic, correlated or nearly gapless insulators. The moduli are Hill's means at 0 K. The DFT code relaxes the crystal and each strained cell's atoms, and gives the stresses. Our own scripts combine them and fit the constants."}, "notes": ["The DFT code strained the relaxed crystal in HSE06+D3. Its stresses are corrected for a coarse k-mesh by runs of r²SCAN+rVV10."], "values": {"bulk_modulus_in_HSE06+D3_in_GPa": 82, "shear_modulus_in_HSE06+D3_in_GPa": 45, "Young's_modulus_in_HSE06+D3_in_GPa": 114}, "structure": {"cell": {"a": 5.616}, "sites": [["Al", "4a", 0, 0, 0], ["As", "4c", 0.25, 0.25, 0.25]], "relaxed_in": "HSE06+D3", "starting_structure": "a measured one from the Crystallography Open Database"}, "notes_on_the_results": {"notes": ["Elastic constants in GPa (atoms relaxed under strains of about 1%): C₁₁ = 122, C₁₂ = 62.0, C₄₄ = 59.1.", "A polycrystal, by Hill's mean: bulk modulus 82.0 GPa, shear modulus 45.0 GPa, Young's modulus 114 GPa, Poisson's ratio 0.27.", "Held at the hybrid's lattice and not its own, and with its atoms relaxed, r²SCAN+rVV10 gives a bulk modulus of 86.2 GPa and a shear modulus of 44.9 GPa."]}, "run_times": {"this_calculation": ["r²SCAN+rVV10 relaxation in a fixed cell for the elastic constants, 3 runs (2 atoms, 432 k-points): from 3 s (1 step) to 10 s (3 steps) on 4 vCPUs (Intel Xeon), summing to 22 s.", "HSE06+D3 relaxation in a fixed cell for the elastic constants, 2 runs (2 atoms, 5×5×5 k-mesh, 1 step): 3 to 4 s each on 16 vCPUs (Intel Xeon).", "r²SCAN+rVV10 single point for the elastic constants, 4 runs (2 atoms): from 2 s (5×5×5 k-mesh) to 3 s (432 k-points) on 4 vCPUs (Intel Xeon), summing to 10 s.", "Together these used 4.0 vCPU-minutes."]}}